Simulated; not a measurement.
{"molecule": "HfMeF", "what": "How fluoro(methyl)hafnium ionises, takes up an electron and breaks into ions, in the gas", "formula": "CH3FHf", "ligands": {"Me": "methyl"}, "about": "Each species is calculated as one molecule in vacuum, in its lowest form found. Molecules are chosen to fill series, and some have never been made.", "series": ["The ions of MMeF, in the gas", "The ions of HfFX, in the gas", "The ions of HfMeX, in the gas", "The ions of HfMe₂₋ₙFₙ, in the gas", "The ions of HfMeFₙ, in the gas", "Ions by the loss of Me from MMeF, in the gas", "Ions by the loss of X from HfFX, in the gas", "Ions by the loss of Me from HfMeX, in the gas", "Ions by the loss of Me from HfMeFₙ, in the gas", "Ions by the loss of F from MMeF, in the gas", "Ions by the loss of F from HfFX, in the gas", "Ions by the loss of X from HfMeX, in the gas", "Ions by the loss of F from HfMeFₙ, in the gas"], "method": {"program": "PySCF 2.15.1, with density fitting. Our own code converges most of its orbitals, by direct minimisation, moves the atoms, and does some of its sums in a faster order.", "structures": "Relaxed in ωB97X-D3(BJ) and def2-TZVP (def2-SVP on C and H past 12 atoms), with core potentials beyond Kr, and with diffuse s and p functions for an anion. Differences of its forces gave the harmonic vibrations. Hirshfeld's charges and spins rest on spherical, spin-restricted Hartree–Fock atoms in their ground configurations, with fractional fillings.", "search": "A neutral's shapes, conformers and spins were searched with the learned potential OrbMol-v2, and then with DFT. Each ion was relaxed in its likely spins, first in def2-SVP, from the neutral's structure, from forms that the potential proposed and, with up to 8 atoms, from stretched and bent ones. It's the lowest form that any start reached, even if its bonds changed. Other isomers weren't searched for, and may lie lower.", "energies": "Differences of single points on those structures, with all electrons and scalar relativity (X2C), in x2c-TZVPPall with diffuse s, p and d functions (on H, x2c-TZVPall with a diffuse s). Each electronic state is the lowest found in ωB97X-D3(BJ), and the other methods start from it. Open shells are unrestricted, and so is a singlet where that was found to lower it. The main method is ωB97M-V, whose VV10 term is added after convergence, and B2GP-PLYP is a double hybrid. Each species has the spin that is lowest in ωB97M-V, unless all three other functionals put another lower. PBE0, and r²SCAN more so, tend to spread a hole or an extra electron too widely, which makes such ions too stable. An anion counts only if it holds its electron, in ωB97M-V and at its own structure, since the energy of one that doesn't depends on the basis.", "CCSD(T)": "On BHandHLYP's determinant of the same state, in x2c-QZVPPall with diffuse s to f functions (on H, x2c-TZVPPall with diffuse s and p). The empty orbitals are cut to the natural ones with fillings over about 10⁻⁴, and MP2 adds the rest. The valence is correlated, with the outer core of groups 1 to 12 and the filled d shell of groups 13 and 14. It isn't extrapolated to a complete basis.", "shared_terms": "Every method's value includes the same spin–orbit shift, from two-component X2C with Boettger's screening, in a split-valence basis, with 30% exact and 70% non-collinear Slater exchange, whose spin part is scaled where a transition metal's spin would otherwise change. In tests that scaling itself lowered a state by up to 0.14 eV (2% of an ionisation energy), and which states had it isn't recorded. The shift can also miss much of a degenerate level's lowering, which matters most in small radicals of heavy metals. Adiabatic values and thresholds are for 0 K, with the same unscaled zero-point energies. Vertical ones have none. An affinity is positive where the anion lies below the neutral.", "neutrals_whose_search_was_refined_in_PBE0-D3(BJ)_in_dft": ["HfF", "CH3", "HfMe"]}, "checks_against_measurements": ["On 24 measured vertical ionisation energies of transition metals' compounds (d⁰ and d¹⁰ halides and oxides, metallocenes and two carbonyls), ωB97M-V is off by a mean of 0.22 eV (2.3%), which passes the limit of 5% that was set beforehand, as do its trends. It had no case like this one, so this counts as unchecked.", "On 23 measured adiabatic ionisation energies of transition metals' compounds (small oxides, carbonyls, Cp compounds and three monofluorides), ωB97M-V is off by a mean of 0.22 eV (2.9%), which passes the limit of 5% that was set beforehand, as do its trends. It had no case like this one, so this counts as unchecked.", "On 36 measured adiabatic electron affinities of transition metals' compounds (mostly oxides and carbonyls, with only two halides), ωB97M-V is off by a mean of 0.20 eV (9.8%), which passes the limit of 12% that was set beforehand, as do its trends. It had no case like this one, so this counts as unchecked.", "On 14 measured vertical detachment energies (two thirds of them of metal halides' closed-shell anions), ωB97M-V is off by a mean of 0.13 eV (2.7%), but that is too few to judge. It gave no value for 1 more. Its mean signed error is -2.0%, and its largest is 0.22 eV. Its differences between related molecules are 17% off, and 5 of the 5 that are clearly not zero have the right sign. The other methods' mean errors are PBE0-D3(BJ) 11.1% on 14, r²SCAN-D4 15.0% on 14, B2GP-PLYP-D3(BJ) 5.4% on 14, CCSD(T) 1.2% on 14.", "On 16 measured thresholds of dissociative ionisation (of halomethanes, three hydrides and three carbonyls), ωB97M-V is off by a mean of 0.25 eV (2.1%), which passes the limit of 3% that was set beforehand, as do its trends. It had no case like this one, so this counts as unchecked.", "Vertical affinities and the other thresholds have no check of their own."], "check_of_the_search": "120 of these molecules, of up to 25 atoms, were drawn at random and calculated again from other starts, with twice the search. Of 63 main-group ones, 59 kept their ionisation energies and adiabatic affinity within 0.05 eV (about 0.5% of an ionisation energy), and in 1 a value changed by over 0.2 eV or only one search found the ion. Of 57 with a transition metal, 54 kept their ionisation energies and adiabatic affinity within 0.05 eV (about 0.5% of an ionisation energy), and in none a value changed by over 0.2 eV or only one search found the ion.", "check_in_a_second_code": "Psi4 1.11 repeated ωB97M-V's single points for 56 small molecules drawn at random, from its own first guess and with no search for the electronic state. Of 99 adiabatic ionisation energies and affinities, 88 agree within 0.02 eV (about 0.2% of an ionisation energy, or 1% of an affinity), and 9 differ by over 0.1 eV. In 8 of those Psi4's total energies are the higher, as they would be if it stopped in a higher state. The median difference is 0.3 meV. ", "doubts": ["Some of these results are doubtful; see the notes after them."], "ionisation": {"vertical_ionisation_energy": {"eV": {"ωB97M-V": 7.21, "PBE0-D3(BJ)": 6.99, "r²SCAN-D4": 7.04, "B2GP-PLYP-D3(BJ)": 7.11, "CCSD(T)": 7.31}, "agreement": "They agree on its sign, and span 0.32 eV (4% of ωB97M-V's).", "of_which_eV": {"spin–orbit": 0.05}}, "adiabatic_ionisation_energy": {"eV": {"ωB97M-V": 7.0, "PBE0-D3(BJ)": 6.75, "r²SCAN-D4": 6.76, "B2GP-PLYP-D3(BJ)": 6.9, "CCSD(T)": 7.13}, "agreement": "They agree on its sign, and span 0.38 eV (5% of ωB97M-V's).", "of_which_eV": {"zero-point": 0.03, "spin–orbit": 0.03}}, "the_ion's_relaxation_from_the_neutral's_structure_in_ωB97M-V_eV": -0.21, "the_orbital_that_is_emptied_in_ωB97M-V": {"percent_on": {"Hf 6s": 60, "Hf 5d": 30, "beyond the free atoms' filled and partly filled shells": 7}, "rms_radius_Å": 1.8, "without_that_electron_it_is_a": "doublet"}}, "attachment": {"adiabatic_electron_affinity": {"eV": {"ωB97M-V": 0.51, "PBE0-D3(BJ)": 0.66, "r²SCAN-D4": 0.59, "B2GP-PLYP-D3(BJ)": 0.54, "CCSD(T)": 0.53}, "agreement": "They agree on its sign, and span 0.15 eV (29% of ωB97M-V's).", "of_which_eV": {"zero-point": 0.03, "spin–orbit": 0.02}}, "anion's_vertical_detachment_energy": {"eV": {"ωB97M-V": 0.62, "PBE0-D3(BJ)": 0.72, "r²SCAN-D4": 0.72, "B2GP-PLYP-D3(BJ)": 0.66, "CCSD(T)": 0.7}, "agreement": "They agree on its sign, and span 0.10 eV (16% of ωB97M-V's).", "of_which_eV": {"spin–orbit": 0.03}}, "the_ion's_relaxation_from_the_neutral's_structure_in_ωB97M-V_eV": -0.07, "the_extra_electron's_orbital_in_the_relaxed_anion_in_ωB97M-V": {"percent_on": {"Hf 5d": 89, "beyond the free atoms' filled and partly filled shells": 9}, "rms_radius_Å": 1.7, "without_that_electron_it_is_a": "singlet"}}, "breaking": {"a_threshold_is": "The least energy that an electron has to bring, for two parts at rest in their lowest forms. An ion can appear later than that, since no barrier or rate of breaking is calculated, and attachment happens only at the molecule's resonances, which aren't calculated either. A negative threshold means that the step gives out energy. To break a bond into neutrals or an ion pair, an electron usually has to excite the molecule first, which can take several eV more than the energy given. Only the breaks that are listed were calculated, and another, such as one within a ligand or the loss of H2 or HX, may need less.", "breaks": [{"parts": [{"species": "HfF", "name": "hafnium monofluoride", "spins": {"HfF": "doublet", "HfF⁺": "singlet", "HfF⁻": "triplet"}, "in_ωB97M-V_eV": {"adiabatic ionisation energy": 7.15, "adiabatic electron affinity": -0.01}}, {"species": "CH3", "name": "methyl radical", "spins": {"CH3": "doublet", "CH3⁺": "singlet", "CH3⁻": "singlet"}, "in_ωB97M-V_eV": {"adiabatic ionisation energy": 9.74, "adiabatic electron affinity": 0.05}}], "thresholds": [{"bond dissociation energy at 0 K": "HfMeF → HfF + CH3", "eV": {"ωB97M-V": 2.91, "PBE0-D3(BJ)": 2.88, "r²SCAN-D4": 2.94, "B2GP-PLYP-D3(BJ)": 2.9, "CCSD(T)": 2.93}, "agreement": "They agree on its sign, and span 0.06 eV (2% of ωB97M-V's).", "of_which_eV": {"zero-point": -0.1, "spin–orbit": -0.08}}, {"dissociative ionisation": "e⁻ + HfMeF → HfF⁺ + CH3 + 2 e⁻", "eV": {"ωB97M-V": 10.06, "PBE0-D3(BJ)": 10.0, "r²SCAN-D4": 9.96, "B2GP-PLYP-D3(BJ)": 10.05, "CCSD(T)": 10.15}, "agreement": "They agree on its sign, and span 0.19 eV (2% of ωB97M-V's).", "of_which_eV": {"zero-point": -0.09, "spin–orbit": -0.02}, "dissociation_energy_of_HfMeF⁺_into_these_in_ωB97M-V_eV": 3.06}, {"dissociative ionisation": "e⁻ + HfMeF → HfF + CH3⁺ + 2 e⁻", "eV": {"ωB97M-V": 12.65, "PBE0-D3(BJ)": 12.88, "r²SCAN-D4": 13.09, "B2GP-PLYP-D3(BJ)": 12.68, "CCSD(T)": 12.74}, "agreement": "They agree on its sign, and span 0.44 eV (3% of ωB97M-V's).", "of_which_eV": {"zero-point": -0.05, "spin–orbit": -0.08}, "dissociation_energy_of_HfMeF⁺_into_these_in_ωB97M-V_eV": 5.65}, {"dissociative attachment": "e⁻ + HfMeF → HfF⁻ + CH3", "eV": {"ωB97M-V": 2.93, "PBE0-D3(BJ)": 2.67, "r²SCAN-D4": 2.65, "B2GP-PLYP-D3(BJ)": 2.86, "CCSD(T)": 2.82}, "agreement": "They agree on its sign, and span 0.28 eV (10% of ωB97M-V's).", "of_which_eV": {"zero-point": -0.1, "spin–orbit": 0.02}, "dissociation_energy_of_HfMeF⁻_into_these_in_ωB97M-V_eV": 3.44}, {"dissociative attachment": "e⁻ + HfMeF → HfF + CH3⁻", "eV": {"ωB97M-V": 2.86, "PBE0-D3(BJ)": 2.96, "r²SCAN-D4": 3.07, "B2GP-PLYP-D3(BJ)": 2.95, "CCSD(T)": 2.88}, "agreement": "They agree on its sign, and span 0.21 eV (7% of ωB97M-V's).", "of_which_eV": {"zero-point": -0.13, "spin–orbit": -0.08}, "dissociation_energy_of_HfMeF⁻_into_these_in_ωB97M-V_eV": 3.37}, {"ion pair": "e⁻ + HfMeF → HfF⁺ + CH3⁻ + e⁻", "eV": {"ωB97M-V": 10.01, "PBE0-D3(BJ)": 10.08, "r²SCAN-D4": 10.09, "B2GP-PLYP-D3(BJ)": 10.1, "CCSD(T)": 10.1}, "agreement": "They agree on its sign, and span 0.09 eV (1% of ωB97M-V's).", "of_which_eV": {"zero-point": -0.12, "spin–orbit": -0.02}}]}, {"parts": [{"species": "HfMe", "name": "methylhafnium", "spins": {"HfMe": "doublet", "HfMe⁺": "singlet", "HfMe⁻": "triplet"}, "in_ωB97M-V_eV": {"adiabatic ionisation energy": 6.37, "adiabatic electron affinity": -0.02}}, {"species": "F", "name": "fluorine atom", "spins": {"F": "doublet", "F⁺": "triplet", "F⁻": "singlet"}, "in_ωB97M-V_eV": {"adiabatic ionisation energy": 17.43, "adiabatic electron affinity": 3.34}}], "thresholds": [{"bond dissociation energy at 0 K": "HfMeF → HfMe + F", "eV": {"ωB97M-V": 6.81, "PBE0-D3(BJ)": 6.67, "r²SCAN-D4": 6.95, "B2GP-PLYP-D3(BJ)": 6.84, "CCSD(T)": 6.9}, "agreement": "They agree on its sign, and span 0.28 eV (4% of ωB97M-V's).", "of_which_eV": {"zero-point": -0.07, "spin–orbit": -0.13}}, {"dissociative ionisation": "e⁻ + HfMeF → HfMe⁺ + F + 2 e⁻", "eV": {"ωB97M-V": 13.18, "PBE0-D3(BJ)": 13.02, "r²SCAN-D4": 13.25, "B2GP-PLYP-D3(BJ)": 13.22, "CCSD(T)": 13.37}, "agreement": "They agree on its sign, and span 0.35 eV (3% of ωB97M-V's).", "of_which_eV": {"zero-point": -0.05, "spin–orbit": -0.03}, "dissociation_energy_of_HfMeF⁺_into_these_in_ωB97M-V_eV": 6.18}, {"dissociative ionisation": "e⁻ + HfMeF → HfMe + F⁺ + 2 e⁻", "eV": {"ωB97M-V": 24.24, "PBE0-D3(BJ)": 24.11, "r²SCAN-D4": 24.47, "B2GP-PLYP-D3(BJ)": 24.21, "CCSD(T)": 24.23}, "agreement": "They agree on its sign, and span 0.36 eV (1% of ωB97M-V's).", "of_which_eV": {"zero-point": -0.07, "spin–orbit": -0.13}, "dissociation_energy_of_HfMeF⁺_into_these_in_ωB97M-V_eV": 17.23}, {"dissociative attachment": "e⁻ + HfMeF → HfMe⁻ + F", "eV": {"ωB97M-V": 6.83, "PBE0-D3(BJ)": 6.47, "r²SCAN-D4": 6.65, "B2GP-PLYP-D3(BJ)": 6.81, "CCSD(T)": 6.79}, "agreement": "They agree on its sign, and span 0.36 eV (5% of ωB97M-V's).", "of_which_eV": {"zero-point": -0.09, "spin–orbit": -0.06}, "dissociation_energy_of_HfMeF⁻_into_these_in_ωB97M-V_eV": 7.34}, {"dissociative attachment": "e⁻ + HfMeF → HfMe + F⁻", "eV": {"ωB97M-V": 3.47, "PBE0-D3(BJ)": 3.46, "r²SCAN-D4": 3.66, "B2GP-PLYP-D3(BJ)": 3.49, "CCSD(T)": 3.56}, "agreement": "They agree on its sign, and span 0.20 eV (6% of ωB97M-V's).", "of_which_eV": {"zero-point": -0.07, "spin–orbit": -0.12}, "dissociation_energy_of_HfMeF⁻_into_these_in_ωB97M-V_eV": 3.98}, {"ion pair": "e⁻ + HfMeF → HfMe⁺ + F⁻ + e⁻", "eV": {"ωB97M-V": 9.84, "PBE0-D3(BJ)": 9.8, "r²SCAN-D4": 9.96, "B2GP-PLYP-D3(BJ)": 9.86, "CCSD(T)": 10.03}, "agreement": "They agree on its sign, and span 0.23 eV (2% of ωB97M-V's).", "of_which_eV": {"zero-point": -0.05, "spin–orbit": -0.03}}]}], "notes": ["In ωB97M-V the lowest dissociative ionisation here is e⁻ + HfMeF → HfF⁺ + CH3 + 2 e⁻, at 10.06 eV. It's the lowest in the other methods too.", "In ωB97M-V the lowest dissociative attachment here is e⁻ + HfMeF → HfF + CH3⁻, at 2.86 eV. Another is lower in PBE0-D3(BJ), r²SCAN-D4, B2GP-PLYP-D3(BJ) and CCSD(T)."]}, "structures": [{"species": "HfMeF", "spin": "singlet", "spins_relaxed": ["singlet", "triplet"], "electronic_energies_of_other_low_spins_over_this_one_eV": {"triplet": {"ωB97M-V": 0.62, "PBE0-D3(BJ)": 0.3, "r²SCAN-D4": 0.31, "B2GP-PLYP-D3(BJ)": 0.52}}, "starts_relaxed": {"by the learned potential": 50, "by DFT": 10}, "in_ωB97X-D3(BJ)": {"parts": [{"part": "Hf", "count": 1, "Hirshfeld_charge_e": 0.47}, {"part": "Me", "count": 1, "distances_Å": {"Hf–C": 2.165}, "Hirshfeld_charge_e": -0.2}, {"part": "F", "count": 1, "distances_Å": {"Hf–F": 1.894}, "Hirshfeld_charge_e": -0.28}], "angles_degrees": {"C–Hf–F": [122]}, "zero_point_energy_eV": 0.949, "harmonic_wavenumbers_cm⁻¹": "104 117 332 361 557 645 1186 1413 1425 2976 3043 3149", "atoms_Å": "Hf 0.000 0.000 0.000; C -1.241 1.628 0.703; H -1.870 1.906 -0.161; H -0.548 2.467 0.889; H -1.887 1.517 1.575; F 0.055 -1.683 0.868"}}, {"species": "HfMeF⁺", "spin": "doublet", "⟨S²⟩_in_ωB97M-V": 0.75, "starts_relaxed": {"by the learned potential": 20, "by DFT": 6}, "in_ωB97X-D3(BJ)": {"parts": [{"part": "Hf", "count": 1, "Hirshfeld_charge_e": 1.19, "Hirshfeld_spin": 0.96}, {"part": "Me", "count": 1, "distances_Å": {"Hf–C": 2.119}, "Hirshfeld_charge_e": -0.01, "Hirshfeld_spin": 0.03}, {"part": "F", "count": 1, "distances_Å": {"Hf–F": 1.836}, "Hirshfeld_charge_e": -0.18, "Hirshfeld_spin": 0.01}], "angles_degrees": {"C–Hf–F": [103]}, "zero_point_energy_eV": 0.976, "harmonic_wavenumbers_cm⁻¹": "90 164 423 513 566 735 1218 1390 1400 3020 3108 3120", "atoms_Å": "Hf 0.000 0.000 0.000; C -1.486 1.476 0.318; H -2.272 1.383 -0.443; H -1.055 2.484 0.255; H -1.953 1.351 1.302; F -0.881 -1.572 0.350"}}, {"species": "HfMeF⁻", "spin": "doublet", "⟨S²⟩_in_ωB97M-V": 0.76, "spins_relaxed": ["doublet", "quartet"], "starts_relaxed": {"by the learned potential": 40, "by DFT": 8}, "in_ωB97X-D3(BJ)": {"parts": [{"part": "Hf", "count": 1, "Hirshfeld_charge_e": -0.23, "Hirshfeld_spin": 0.98}, {"part": "Me", "count": 1, "distances_Å": {"Hf–C": 2.25}, "Hirshfeld_charge_e": -0.42, "Hirshfeld_spin": 0.02}, {"part": "F", "count": 1, "distances_Å": {"Hf–F": 1.958}, "Hirshfeld_charge_e": -0.35, "Hirshfeld_spin": 0.0}], "angles_degrees": {"C–Hf–F": [134]}, "zero_point_energy_eV": 0.917, "harmonic_wavenumbers_cm⁻¹": "79 106 288 295 476 552 1120 1422 1428 2931 2994 3096", "atoms_Å": "Hf 0.000 0.000 0.000; C -1.281 1.714 0.694; H -1.912 1.970 -0.178; H -0.578 2.557 0.837; H -1.924 1.648 1.578; F 0.281 -1.826 0.648"}}], "notes_on_the_results": {"doubts": ["In ωB97M-V, HfF⁺ is a mixture of spins (⟨S²⟩ is 0.38, against 0.00 for a pure singlet), and no energy is corrected for that.", "In ωB97M-V, HfMe⁺ is a mixture of spins (⟨S²⟩ is 0.33, against 0.00 for a pure singlet), and no energy is corrected for that.", "In the reference determinant of CCSD(T), HfMeF at the anion's structure is a mixture of spins (⟨S²⟩ is 0.48, against 0.00 for a pure singlet), which makes CCSD(T) less sure."]}, "run_times": ["search over shapes, conformers and spins, with the learned potential OrbMol-v2 (6 atoms): 24 s on 4 vCPUs (AMD EPYC).", "ωB97X-D3(BJ) relaxations of a neutral species, with its vibrations, and its single points in four functionals and with spin–orbit coupling, and its ions at that structure, its Hartree–Fock orbitals and its dipole in small fields, in PySCF, 5 runs (1 to 6 atoms): 14 to 829 s each on 4 vCPUs (AMD EPYC).", "CCSD(T) in a quadruple-zeta basis, in PySCF, 3 runs (6 atoms): 223 to 730 s each on 8 vCPUs (AMD EPYC).", "search over the ions' shapes, conformers and spins, with the learned potential OrbMol-v2, 3 runs (4 to 6 atoms): 20 to 38 s each on 4 vCPUs (AMD EPYC).", "ωB97X-D3(BJ) relaxations of a cation, with its vibrations, and its single points in four functionals and with spin–orbit coupling, in PySCF, 5 runs (1 to 6 atoms): 10 to 391 s each on 4 vCPUs (AMD EPYC).", "ωB97X-D3(BJ) relaxations of an anion, with its vibrations, and its single points in four functionals and with spin–orbit coupling, in PySCF, 5 runs (1 to 6 atoms): 13 to 663 s each on 4 vCPUs (AMD EPYC).", "CCSD(T) in a quadruple-zeta basis, in PySCF, 12 runs (1 to 5 atoms): 7 to 417 s each on 4 vCPUs (AMD EPYC).", "a repeat of a neutral's Hartree–Fock orbitals, in PySCF (6 atoms): 10 s on 16 vCPUs (AMD EPYC).", "a repeat of two charges' ωB97M-V single points, for the orbital between them, in PySCF (6 atoms): 40 s on 4 vCPUs (AMD EPYC)."]}